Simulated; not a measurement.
{"formula": "MgRuAs", "space_group": "P-62m", "property": "optical response and colour of a metal", "method": {"name": "r²SCAN", "program": "dft", "known_error": "In our tests on 21 metals, its reflectance near 633 nm missed the measured one by 4 percentage points in the median, but by 19 to 28 in copper, TiN and AuAl₂, and in an earlier test by 38 in VN."}, "notes": ["The spectrum is that of independent particles, without local fields or spin–orbit coupling. The free electrons' damping isn't calculated, but taken as 0.1 eV. The transitions between bands are smeared by 0.1 eV, and their lifetimes, which would smooth peaks and dips, are left out.", "A reflectance is a flat surface's at normal incidence, and the colour is that of its mirror reflection in daylight. They and ε are means over polarisations. The film is free-standing and has that mean ε, and the sunlight is AM1.5G. The sphere is far smaller than the wavelength, and a value for a range is a mean over photon energy. The dip is the lowest clear local minimum from 390 to 750 nm, and its place is only rough.", "The lowest plasmon is taken as the first energy at which ε₁ rises through zero with an ε₂ under 2, or under 5 if that zero is sharp. The strongest peak of energy loss can lie far higher. Over 8 eV ε₁ often grazes zero, so the plasmon can be many eV wide, and another zero could have counted. Its energy hasn't been tested against measurement."], "caution": "The crystal's structure or ground state is in some doubt; see the notes after the results.", "values": {"unscreened_plasma_energy_of_free_electrons_eV": 2.92, "least_unscreened_plasma_energy_over_polarisations_eV": 1.91, "polarisation_of_plasmon_and_onset": "along c", "lowest_plasmon_eV": 19.44, "interband_onset_eV": null, "reflectance_percent": {"450 nm": 45, "550 nm": 48, "633 nm": 50, "650 nm": 49}, "permittivity_at_633_nm": {"ε1": 3.7, "ε2": 17}, "dip_in_reflectance": {"wavelength_nm": 490, "reflectance_percent": 40}, "interband_ε2": {"0.5 eV": 62, "0.75 eV": 23, "1 eV": 19, "1.25 eV": 23, "1.5 eV": 21, "2 eV": 16, "3 eV": 12, "5 eV": 8.2}, "colour_CIELAB": {"L*": 74, "a*": 3, "b*": 5, "C*": 6}, "sunlight_absorbed_by_an_opaque_piece_percent": 47, "daylight_through_a_10_nm_film_percent": 30, "width_of_hyperbolic_range_eV": 0.08, "absorption_of_a_small_sphere_in_water_um2_per_um3": {"400 to 700 nm": 17, "700 to 1350 nm": 5.6}, "mean_interband_ε2_from_800_to_2500_nm": 25}, "structure": {"cell": {"a": 6.702, "c": 3.605}, "sites": [["Mg", "3f", 0.4017, 0, 0], ["Ru", "3g", 0.749, 0, 0.5], ["As", "1a", 0, 0, 0], ["As", "2d", "1/3", "2/3", 0.5]], "relaxed_in": "r²SCAN", "starting_structure": "a calculated one from the Alexandria database"}, "ground_state": {"method": "r²SCAN", "program": "dft", "energy_above_hull_meV_per_atom": 81, "magnetic_order": "none"}, "notes_on_the_results": {"notes": ["The free electrons' plasma energy is 2.92 eV (1.9 across c and 4.3 along c). The plasmon is given for light polarised along c, where the crystal conducts best. That polarisation's ε₁ first rises through zero at 1.75 eV, but with an ε₂ of 11 that is too damped to count as a plasmon. The lowest zero that is sharp, or has little loss, is the plasmon at 19.44 eV.", "Up to 8 eV, the mean ε₂ of the transitions between bands has local peaks of 14 at 3.3 eV, 10 at 5.9 eV and 9.7 at 7.2 eV. For light polarised along c, the ε₂ of the transitions between bands is already over 1 at 0.3 eV, the lowest energy that is looked at, so no onset is given. A clear window, in which it stays under 1 just above the plasmon, is looked for only where the plasmon lies under 5 eV.", "At 633 nm, by axis, ε is 8.0 + 18i across c and −4.8 + 14i along c. Depending on the polarisation, it reflects 47% across c and 56% along c, a contrast of 9 points.", "Between 0.5 and 5 eV, a small sphere of it in water absorbs with its most prominent peak at 3.92 eV, where its cross-section for each volume is 51 μm² per μm³ and ε is −2.1 + 7.2i for the polarisation that absorbs most. The sphere's plasmon needs ε₁ near −3.5 and a small ε₂.", "From 0.93 eV to 1.01 eV the crystal is hyperbolic: ε₁ is negative for one polarisation and positive for another, and in both larger in size than ε₂. The loss matters least at 0.99 eV, where ε is 20 + 19i across c and −24 + 22i along c. Its lower end is set by the positive ε₁, and just beyond it ε is 18 + 18i across c. Its upper end is set by the negative ε₁, and just beyond it ε is −23 + 23i along c.", "The remaining notes are on the crystal's structure and ground state.", "Another structure of this formula, one from Alexandria in space group P4/nmm, lies 25 meV per atom below the crystal."]}, "run_times": {"this_property": ["r²SCAN single point with independent-particle optics (9 atoms, 588 k-points, 121 bands, k·p interpolation between the k-points): 2.2 min on 4 vCPUs (Intel Xeon)."]}}